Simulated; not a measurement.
{"formula": "YNiSi3", "space_group": "Cmmm", "property": "sound speeds, the Debye temperature, and rough estimates of the thermal conductivity", "method": {"name": "Christoffel's equation for sound, starting from the crystal as relaxed in PBEsol", "program": "dft", "run_in": "PBEsol", "by_quantity": ["Debye temperature, longitudinal speed of sound, transverse speed of sound: PBEsol, from the elastic constants"], "in_general": "The elastic constants, from strained cells in the ground state's own method, give the speeds and the Debye temperature. Cahill's model gives the conductivity of a glass, and Slack's formula a rough one for the crystal, with no scattering calculated and the anharmonicity guessed from Poisson's ratio. In our test on 51 measured crystals, with r²SCAN's elastic constants, Slack's was typically off by a factor of 2.6, either way. The ground state's own program gives the stresses. Our own scripts fit the elastic constants to them, and apply the published formulas."}, "caution": "Some of these results are doubtful; see the notes after them.", "values": {"longitudinal_sound_speed_of_a_polycrystal_in_km/s": 7.25, "shear_sound_speed_of_a_polycrystal_in_km/s": 4.37, "Debye_mean_of_the_sound_speeds_in_km/s": 4.82, "highest_sound_speed_in_any_direction_in_km/s": 8.11, "lowest_sound_speed_in_any_direction_in_km/s": 4.19, "acoustic_impedance_of_a_polycrystal_in_MRayl": 35.0, "Debye_temperature_from_the_elastic_constants_in_K": 571, "least_lattice_thermal_conductivity_at_300_K_by_Cahill's_model_in_W/(m_K)": 1.15, "lattice_thermal_conductivity_at_300_K_by_Slack's_formula_in_W/(m_K)": null}, "structure": {"cell": {"a": 3.899, "b": 20.873, "c": 3.917}, "sites": [["Y", "4i", 0, 0.1691, 0], ["Ni", "4j", 0, 0.3897, 0.5], ["Si", "4i", 0, 0.4437, 0], ["Si", "4j", 0, 0.0563, 0.5], ["Si", "4j", 0, 0.2824, 0.5]], "relaxed_in": "PBEsol", "starting_structure": "a calculated one from the Materials Project"}, "notes_on_the_results": {"notes": ["Sound, from the elastic constants by the DFT code's PBEsol: in a polycrystal 7.25 km/s lengthwise and 4.37 in shear, from a bulk modulus of 131 GPa, a shear modulus of 92.3 GPa and a density of 4.83 g/cm³. Its acoustic impedance is 35.0 MRayl.", "The three waves' speeds in km/s are 7.20, 4.47 and 4.19 along a; 8.11, 4.47 and 4.28 along b; 6.75, 4.28 and 4.19 along c. Over all directions they range from 4.19 to 8.11.", "Debye temperature: 571 K, from a mean speed of 4.82 km/s, which is over the single crystal's directions and weights the slowest waves most.", "Cahill's model gives 1.15 W/(m K) at 300 K for the conductivity that its lattice would have as a glass, which is roughly the least that it could have.", "In PBEsol it is a metal, whose electrons carry and scatter heat, so Slack's estimate is left out.", "A strain moves atoms by up to 0.06 Å, so a constant may depend on the strain's size."]}, "run_times": {"this_calculation": ["PBEsol relaxation in a fixed cell for the elastic constants, 7 runs (10 atoms, 17×17×17 k-mesh): from 40 s (3 steps) to 5.6 min (7 steps) on 16 vCPUs, summing to 21 min.", "PBEsol single point for the elastic constants (10 atoms, 17×17×17 k-mesh): 14 s on 16 vCPUs (AMD EPYC).", "Together these used 5.7 vCPU-hours."]}}